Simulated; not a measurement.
{"step": "CH3C(CH2)OH* → CH3C(CH)OH* + H*", "face": "Pt(111)", "about": "Part of a network of reactions for the thermal atomic layer deposition of Pt on itself. The slab was cut from the crystal at rev-vdW-DF2's lattice (a = 3.954 Å), and is 6.8 Å thick, with its lowest 50% of atoms held. In rev-vdW-DF2's tests of this slab with Cl, CO and an adatom, a finer k-mesh than the energies' moved an energy of adsorption by up to 0.02 eV (1.5%), a wider cell (where the site was the same) by 0.03 eV (1.7%), and more held layers by 0.04 eV (2.7%), where the percentages are of those energies' mean size.", "method": "Plane-wave PAW DFT in our DFT code. rev-vdW-DF2 made the structures and vibrations, from starts that learned potentials proposed, and r²SCAN+rVV10, optB88-vdW and RPBE are single points on those structures. optB88-vdW is close kin to rev-vdW-DF2, so their agreement shows little, and RPBE has no dispersion, so it binds large fragments too weakly. A star marks what is adsorbed. Each fragment is alone in its cell on a clean face, where a film that grows is crowded and rough. Energies are electronic, with no zero-point energy unless they say so. The slab is Pt76, with its lowest 38 atoms held, in a cell of 1.29 nm² by 25 Å, with a dipole correction. Its k-mesh is 2×2 shifted for structures and 3×3 shifted for energies, which are extrapolated from a Gaussian smearing of 0.2 eV. Each energy had a search for lower electronic states. rev-vdW-DF2's also tested for a magnet, and the other methods have spin only where it found one. Wavenumbers are with the slab held still, so by the reduced mass the stretch of a bond to one of its atoms is too low, by up to about half where that atom is much the lighter. Reactants and products are each at their lowest found, and apart, from runs that aren't among those timed here. Free molecules and solids were relaxed in rev-vdW-DF2 too, in cells and meshes of their own, and each method has one cutoff for them and the slab. Atoms count as bonded within 1.22 times the sum of their covalent radii plus 0.1 Å, and hollows of different stacking aren't told apart.", "search": "The learned potential PET-MAD began 18 scans and 40 guesses with the bonds half made, and refined the lowest, which it also tried at 24 other places. Another learned potential climbed from 32 copies of the lowest tops. DFT tried 2 of the lowest paths, and a lower one may exist. Moves between sites and conformers are taken to be faster than the step. One calculator jumped between all these structures, which is the likely cause of any warning on its trajectory's energy.", "known_errors": ["Against 15 barriers of small molecules on Ru, Rh, Ir and NiAl, derived from measurements (three are those of functionals that match molecular beams, one of them RPBE), the mean absolute error was 0.41 eV (46% of the mean size) in rev-vdW-DF2, 0.50 (55%) in r²SCAN+rVV10, 0.35 (39%) in optB88-vdW and 0.16 (18%) in RPBE. On average rev-vdW-DF2 put the 7 from the gas 0.56 eV (77%) too low, the 5 splittings on the surface 0.29 eV (31%) too low and the 3 recombinations 0.28 eV (22%) too high. In rev-vdW-DF2, 29 differences between them of over 0.2 eV (0.87 on average) were 58% off, and 86% had the right sign. So rev-vdW-DF2 missed our pass mark (0.2 eV and 25%, with differences under 50% off and 85% right in sign). RPBE met it. Trends between faces are barely tested. No measured case had a halogen, a precursor or a large ligand, or was on Mo or a silicide.", "A random 162 steps were searched again on PET-MAD alone, about three times as hard and from another seed. In rev-vdW-DF2 its top was over 0.1 eV lower (about 14% of a typical barrier) in 24, and that much higher in 11. Only 10 of the lower ones were converged saddles that lead to the products, and those were at most 0.5 eV lower.", "As a test of the program alone, VASP made r²SCAN+rVV10 single points on the same structures for 1099 steps of smaller fragments without spin. Its barriers differed from our DFT code's by a mean 0.004 eV (0.6% of their mean size), and by at most 0.03."], "outcome": "The top is a saddle that was converged on DFT's forces, with a negative curvature along its mode. DFT relaxations from its two sides gave the structures before and after it. Those could stop at 0.05 eV/Å, so either may be a shelf and no true minimum.", "top_above_the_reactants_eV": {"rev-vdW-DF2": 0.67, "r²SCAN+rVV10": 0.6, "optB88-vdW": 0.8, "RPBE": 0.82, "range": "0.22 eV, 30% of their mean size (0.20 eV without RPBE)"}, "top_above_the_free_molecule_eV": {"rev-vdW-DF2": -0.84, "r²SCAN+rVV10": -1.22, "optB88-vdW": -0.71, "RPBE": 0.44, "range": "1.66 eV, 207% of their mean size (0.51 eV without RPBE)", "signs": "differ, but only by RPBE's"}, "reaction_energy_eV": {"rev-vdW-DF2": -0.04, "r²SCAN+rVV10": -0.16, "optB88-vdW": 0.1, "RPBE": 0.1, "range": "0.26 eV, of values near zero (0.26 eV without RPBE)", "signs": "differ"}, "rates": {"about": "By transition-state theory, at kT/h over the highest in free energy of the top and the two sides, with no tunnelling, diffusion or count of equivalent paths. Where two fragments meet, a constant is per site, and is to be multiplied by both coverages. The adsorbate's atoms vibrate harmonically on a rigid slab, with imaginary modes and those under 50 cm⁻¹ raised to that, which understates the entropy of what is loosely bound.", "°C": [200, 300, 400], "forward": {"rev-vdW-DF2_zero_point_change_to_the_top_eV": -0.15, "rev-vdW-DF2_prefactor_over_the_top_at_300_°C_per_s": "3.7e+12", "log10_rate_constant_per_s": {"rev-vdW-DF2": [7.0, 8.0, 8.7], "r²SCAN+rVV10": [7.7, 8.6, 9.3], "optB88-vdW": [5.5, 6.8, 7.7], "RPBE": [5.4, 6.7, 7.6], "range": [2.3, 1.9, 1.7], "range_without_RPBE": [2.2, 1.8, 1.6]}}, "backward": {"rev-vdW-DF2_zero_point_change_to_the_top_eV": 0.03, "rev-vdW-DF2_prefactor_over_the_top_at_300_°C_per_s": "8.0e+12", "log10_rate_constant_per_s": {"rev-vdW-DF2": [5.0, 6.4, 7.4], "r²SCAN+rVV10": [4.5, 6.0, 7.0], "optB88-vdW": [5.0, 6.4, 7.4], "RPBE": [4.9, 6.3, 7.3], "range": [0.5, 0.4, 0.4], "range_without_RPBE": [0.5, 0.4, 0.4]}}, "from_the_gas": {"about": "Of an ideal gas that is trapped at every collision, and then either leaves or takes this step, on 15 sites a nm².", "collisions_per_site_and_s_at_10_Pa": [11000.0, 9600.0, 8900.0], "log10_chance_per_collision": {"rev-vdW-DF2": [0.0, 0.0, 0.0], "r²SCAN+rVV10": [0.0, 0.0, 0.0], "optB88-vdW": [0.0, 0.0, -0.1], "RPBE": [-9.1, -8.3, -7.8], "range": [9.1, 8.3, 7.8], "range_without_RPBE": [0.0, 0.0, 0.1]}}}, "in_rev-vdW-DF2": {"apart": {"CH3C(CH2)OH*": "C to 1 Pt (×2)", "CH3C(CH)OH*": "C to 2 Pt; C to 1 Pt", "H*": "H to 3 Pt"}, "along_the_path": {"before": {"eV_against_the_top_on_the_structures_mesh": -0.67, "parting_C1–H3_Å": 1.1, "bonded": "C to 1 Pt (×2)"}, "top": {"eV_against_the_top_on_the_structures_mesh": 0.0, "parting_C1–H3_Å": 1.52, "bonded": "C to 2 Pt; H to 1 Pt; C to 1 Pt"}, "after": {"eV_against_the_top_on_the_structures_mesh": -0.59, "parting_C1–H3_Å": 2.95, "bonded": "C to 2 Pt; H to 2 Pt; C to 1 Pt"}}, "at_the_top": {"bonds_to_the_slab_Å": {"C1–Pt(s)": [2.09, 2.17], "H3–Pt(s)": [1.63], "C4–Pt(s)": [2.14]}, "own_bonds_Å": {"C1–C4": 1.5, "C4–C5": 1.51, "C4–O9": 1.38}, "bader_charge_e": 0.13, "bader_charges_e": {"C1": -0.17, "C4": 0.51, "C5": 0.03, "O9": -1.03}, "work_function_eV": {"clean": 5.95, "with_it": 5.42}, "d_band_centre_of_the_bonded_atoms_when_clean_eV": -2.18, "largest_move_of_a_slab_atom_Å": 0.19, "wavenumbers_cm-1": "779i 91 146 176 227 246 270 396 465 482 489 575 583 813 916 946 993 1078 1098 1167 1312 1347 1406 1418 1973 2917 2920 2988 3030 3372", "structure_Å": "C1 0.00 0.00 1.66; H2 0.24 -0.75 2.44; H3 1.42 0.53 1.77; C4 -0.86 1.14 2.13; C5 -0.25 2.24 2.96; H6 -0.98 3.04 3.11; H7 0.02 1.82 3.95; H8 0.65 2.65 2.50; O9 -2.02 0.71 2.76; H10 -2.39 -0.05 2.26; Pt(s) -0.88 -1.09 0.11; Pt(s) 1.44 0.57 0.14; Pt(s) -1.28 1.78 0.13"}}, "notes": ["No barrier was sought between the gas and its adsorbed state."], "run_times": ["a search for a fragment's poses with the learned potential PET-MAD (86 atoms): 432 s on 16 vCPUs (Intel Xeon).", "a search for a step's saddles with the learned potential PET-MAD (86 atoms): 550 s on 16 vCPUs (Intel Xeon).", "rev-vdW-DF2 search for a saddle and its ends in our DFT code, with the learned potential PET-MAD choosing the steps (86 atoms): 1,234 s on 16 vCPUs (AMD EPYC).", "rev-vdW-DF2 relaxation of a slab in our DFT code (76 atoms): 85 s on 16 vCPUs (Intel Xeon).", "rev-vdW-DF2 single point on a slab in our DFT code, with a search for lower electronic states, 3 runs (76 to 86 atoms): 26 to 482 s each on 16 vCPUs (AMD EPYC).", "r²SCAN+rVV10 single point on a slab in our DFT code, with a search for lower electronic states, 2 runs (76 to 86 atoms): 201 to 749 s each on 16 vCPUs (AMD EPYC, Intel Xeon).", "optB88-vdW single point on a slab in our DFT code, with a search for lower electronic states, 2 runs (76 to 86 atoms): 106 to 286 s each on 16 vCPUs (AMD EPYC, Intel Xeon).", "RPBE single point on a slab in our DFT code, with a search for lower electronic states, 2 runs (76 to 86 atoms): 88 to 120 s each on 16 vCPUs (Intel Xeon).", "searches for saddles and their ends with a learned potential, and not DFT (86 atoms): 18 s on one shared H100.", "rev-vdW-DF2 force constants of an adsorbate by finite differences in our DFT code, 2 runs (86 atoms): 745 to 971 s each on 16 vCPUs (AMD EPYC)."]}